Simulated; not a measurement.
{"formula": "YB", "space_group": "Pnma", "property": "magnetic moments under pressure", "method": {"name": "r²SCAN, from cells of slightly less and more volume with the shape and atoms relaxed, at 0 K", "program": "dft", "known_error": "In our tests of r²SCAN on three strongly magnetic metals, the net moment's fall with pressure was within 12% of the measured one in two of them, but three times too small in YFe₂, and in 29 crystals whose d ln m/d ln V was 1 or more, another meta-GGA found no magnetic order in half, and typically differed by a factor of two in the rest."}, "caution": "The crystal's structure or ground state is in some doubt; see the notes after the results.", "structure": {"cell": {"a": 7.482, "b": 5.824, "c": 6.731}, "sites": [["Y", "4c", 0.0944, 0.25, 0.1944], ["Y", "4c", 0.1972, 0.25, 0.6965], ["B", "8d", 0.0812, 0.6027, 0.4923]], "relaxed_in": "r²SCAN", "starting_structure": "a calculated one from the Alexandria database"}, "values": {"log_moment_slope_with_log_volume": -0.24, "hydrostatic_bulk_modulus_GPa": 83.5}, "ground_state": {"method": "r²SCAN", "program": "dft", "energy_above_hull_meV_per_atom": 52, "magnetic_order": "antiferromagnetic"}, "notes_on_the_results": {"notes": ["With 2% less and more volume (steps of 0.02 in ln V), and the shape and atoms relaxed, in the same magnetic order, the pressure changes by +1.74 and −1.60 GPa, which is a bulk modulus of 83.5 GPa. Each 1% of volume changes a by 0.40%, b by 0.25% and c by 0.36%.", "The integral of the spin density's size, which is 0.16 μB per atom, changes by +0.28% when squeezed and by −0.67% when stretched, so d ln m/d ln V is −0.24.", "The remaining notes are on the crystal's structure and ground state.", "Another structure of this formula, one from Alexandria in space group Cmcm, lies 34 meV per atom below the crystal.", "Only some starts reach its moments, and DFT often gives such a metal moments that the real one lacks, so this one's may not be real."]}, "run_times": {"this_property": ["r²SCAN relaxation in a fixed cell, 6 runs (16 atoms, 300 k-points, spin-polarised): from 44 s (1 step) to 1.9 min (4 steps) on 16 vCPUs (AMD EPYC), summing to 7.6 min."]}}